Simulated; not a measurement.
{"formula": "K2Na2NbW3O12", "space_group": "Pmm2", "property": "Bader charges", "method": {"name": "r²SCAN+U (U = 3 eV on W), with Bader's analysis of the density", "program": "our DFT code", "known_error": "In our tests on over 100 crystals, our DFT code's and VASP's mean charges of an element differed by 0.01 e in the median, and by about 0.3 e at most, in perchlorates, where our DFT code's match a calculation with all the electrons."}, "notes": ["Sites are numbered by element in the order of the structure's list, and are given only where an element's atoms differ by 0.05 e or more.", "A Bader charge is not an oxidation state: in a salt it's usually smaller, and in an alloy it also counts how the atoms share the space.", "Our own script averages the atoms' charges, and gives any maximum of the density on a bond between two like atoms of a non-metal or metalloid to those atoms.", "Electrons between the atoms, as in an electride, count as an atom's unless the density has a maximum there.", "The values leave out spin–orbit coupling.", "The remaining notes are on the crystal's structure and ground state.", "The magnetic orders were compared without spin–orbit coupling, which is strong on W, and can change which is lowest.", "r²SCAN+U can choose the wrong magnetic order, or give one to a crystal that really has none."], "caution": "The crystal's structure or ground state is in some doubt; see the notes after the results.", "structure": {"cell": {"a": 3.924, "b": 7.878, "c": 7.873}, "sites": [["K", "2g", 0, 0.2495, 0], ["Na", "2g", 0, 0.2435, 0.4931], ["Nb", "1c", 0.5, 0, 0.2508], ["W", "1c", 0.5, 0, 0.7464], ["W", "1d", 0.5, 0.5, 0.2525], ["W", "1d", 0.5, 0.5, 0.7466], ["O", "1a", 0, 0, 0.2553], ["O", "1a", 0, 0, 0.7444], ["O", "1b", 0, 0.5, 0.2546], ["O", "1b", 0, 0.5, 0.7453], ["O", "1c", 0.5, 0, 0.5005], ["O", "1c", 0.5, 0, 0.997], ["O", "1d", 0.5, 0.5, 0.0086], ["O", "1d", 0.5, 0.5, 0.4932], ["O", "2h", 0.5, 0.2429, 0.7442], ["O", "2h", 0.5, 0.2524, 0.2551]], "relaxed_in": "r²SCAN+U (U = 3 eV on W)", "starting_structure": "a calculated one from the Materials Project"}, "values": {"mean_charges_e": {"K": 0.84, "Na": 0.91, "Nb": 2.82, "W": 2.9, "O": -1.25}, "charges_of_unlike_sites_e": {"W1": 3.01, "W2": 3.02, "W3": 2.68}, "mean_basin_volumes_Å3": {"K": 15.2, "Na": 8.7, "Nb": 8.9, "W": 9.5, "O": 13.2}}, "ground_state": {"method": "r²SCAN+U", "program": "our DFT code", "energy_above_hull_meV_per_atom": 16, "magnetic_order": "antiferromagnetic"}, "notes_on_the_results": {"notes": ["The remaining notes are on the crystal's structure and ground state.", "The lowest calculated mixture of competing phases rests on the fitted energy of W, with which that metal's compounds are usually off by 0.1 eV for each of its atoms, and seldom by over 0.3. Alloys and other metal-rich compounds of W are left out in r²SCAN+U, and one of them might lower the mixture.", "The ground state's Fermi level lies about 2.1 eV above a gap of about 0.6 eV, with 6 electrons between them for every 40 atoms.", "The crystal comes out as a metal with its U, which suits insulators: a U favours moments, and an order of charges or orbitals that would open a gap can be missed."]}, "run_times": {"this_property": ["Our DFT code, r²SCAN+U single point with Bader charges (40 atoms, 210 k-points, spin-polarised): 2.7 min on 16 vCPUs (Intel Xeon)."]}}